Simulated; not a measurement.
{"series": "Wet etching by H₂O₂, as an oxidant, with 2 further water molecules: M(OH)₂(H₂O)–PH₂", "what_changes": "the element M", "about": "These values are gathered from the members' own records, and the series may have further members that aren't given here. A pair of members is compared in the methods that have both. The methods disagree on it if two put it in opposite orders, each by more than any stated margin, and it's otherwise too close to tell if one is within that margin. Signs are counted likewise. A percentage is null where the mean size is within the margin. Agreement between methods doesn't show that they're right.", "quantities": [{"quantity": "the free-energy barrier at 25 °C, in kJ/mol, as the largest rise from the separate reactants, their complex or an intermediate", "methods_and_checks": ["Each cluster is a free molecule, whose name gives the bond that breaks after a dash, or as atoms 1 and 2 of its SMILES, and one step's rate isn't a film's etch rate. The functionals' values are def2-TZVPD single points by PySCF 2.15.1, in SMD water unless another continuum is named, on B3LYP-D4's structures, which a learned potential proposed, and with B3LYP-D4's vibrations. Any CCSD(T) is Psi4 1.11's DLPNO, with MP2's correction to the basis limit and ωB97M-V's solvation. The separate reactants are the cluster alone, and the etchant with its waters, each at 1 mol/L but for water, which is pure. Every method's barrier is along the path whose top is the lowest found by ωB97M-V, though it may start from a minimum beside that path, and every method's highest free energy is on that same path, which needn't be the lowest by the other methods. These calculations missed their check against measurements. ωB97M-V's barriers are 13 kJ/mol (17%) off on average for molecules in water, and order 49 of 53 clearly different pairs rightly, but its differences are about as far off as the measured ones are large. Against films' etch rates it's 27 kJ/mol (30%) off for Si, Ge and their compounds, and 44 (54%) too low for metals' oxides. It orders only 24 of 35 clear pairs of films rightly, and wrongly makes nitride faster than silica in dilute HF, and Ge slower than Si in H₂O₂.", "A metal starts with at most four neighbours here, fewer than it has in many solids, and so may react far more easily than its film. Its levels include its uptake of water, which is taken to be fast, so they aren't like for like with a nonmetal's. It can take up only the case's own few waters, which it shares with any second metal, so it may still have too few.", "In our oxidations by peroxides, ωB97M-V is on average 14 kJ/mol (about 12% of the barrier) above CCSD(T) at 100 highest saddles whose O–O is over 1.7 Å, by up to 49, but on average level with it at 292 shorter ones. So a barrier with a long O–O is probably too high, and its choice between two mechanisms with unlike O–O lengths is unreliable.", "The products' complex is the lowest oxidised form that was found, which may lie further steps beyond the last saddle."], "members": [{"member": "Ga(OH)₂(H₂O)–PH₂", "note": "Oxidation in several steps. Its record lists a doubt.", "ωB97M-V": 98.8, "PBE0-D3(BJ)": 82.0, "r²SCAN-D4": 57.1, "LC-ωPBE-D3(BJ)": 116.4, "ωB97M-V in C-PCM": 88.0}, {"member": "In(OH)₂(H₂O)–PH₂", "note": "Oxidation in several steps. Its record lists a doubt.", "ωB97M-V": 123.8, "PBE0-D3(BJ)": 102.5, "r²SCAN-D4": 72.5, "LC-ωPBE-D3(BJ)": 139.9, "ωB97M-V in C-PCM": 128.7}], "agreement": {"margin": 4.0, "all methods": {"on_each_member's_sign": {"agree": 2, "disagree": 0}, "on_each_pair's_order": {"agree": 1, "disagree": 0}}, "PBE0-D3(BJ) against ωB97M-V": {"on_each_member's_sign": {"agree": 2, "disagree": 0}, "on_each_pair's_order": {"agree": 1, "disagree": 0}, "mean_difference": -19.0, "mean_absolute_difference_as_percent_of_the_mean_size": 17.1, "mean_absolute_difference_in_changes_between_members_as_percent_of_their_mean_size": 18.0}, "r²SCAN-D4 against ωB97M-V": {"on_each_member's_sign": {"agree": 2, "disagree": 0}, "on_each_pair's_order": {"agree": 1, "disagree": 0}, "mean_difference": -46.5, "mean_absolute_difference_as_percent_of_the_mean_size": 41.8, "mean_absolute_difference_in_changes_between_members_as_percent_of_their_mean_size": 38.4}, "LC-ωPBE-D3(BJ) against ωB97M-V": {"on_each_member's_sign": {"agree": 2, "disagree": 0}, "on_each_pair's_order": {"agree": 1, "disagree": 0}, "mean_difference": 16.9, "mean_absolute_difference_as_percent_of_the_mean_size": 15.1, "mean_absolute_difference_in_changes_between_members_as_percent_of_their_mean_size": 6.0}, "ωB97M-V in C-PCM against ωB97M-V": {"on_each_member's_sign": {"agree": 2, "disagree": 0}, "on_each_pair's_order": {"agree": 1, "disagree": 0}, "mean_difference": -2.95, "mean_absolute_difference_as_percent_of_the_mean_size": 7.1, "mean_absolute_difference_in_changes_between_members_as_percent_of_their_mean_size": 62.8}}}, {"quantity": "the path's highest free energy above the separate reactants at 25 °C, in kJ/mol", "methods_and_checks": ["Each cluster is a free molecule, whose name gives the bond that breaks after a dash, or as atoms 1 and 2 of its SMILES, and one step's rate isn't a film's etch rate. The functionals' values are def2-TZVPD single points by PySCF 2.15.1, in SMD water unless another continuum is named, on B3LYP-D4's structures, which a learned potential proposed, and with B3LYP-D4's vibrations. Any CCSD(T) is Psi4 1.11's DLPNO, with MP2's correction to the basis limit and ωB97M-V's solvation. The separate reactants are the cluster alone, and the etchant with its waters, each at 1 mol/L but for water, which is pure. Every method's barrier is along the path whose top is the lowest found by ωB97M-V, though it may start from a minimum beside that path, and every method's highest free energy is on that same path, which needn't be the lowest by the other methods. These calculations missed their check against measurements. ωB97M-V's barriers are 13 kJ/mol (17%) off on average for molecules in water, and order 49 of 53 clearly different pairs rightly, but its differences are about as far off as the measured ones are large. Against films' etch rates it's 27 kJ/mol (30%) off for Si, Ge and their compounds, and 44 (54%) too low for metals' oxides. It orders only 24 of 35 clear pairs of films rightly, and wrongly makes nitride faster than silica in dilute HF, and Ge slower than Si in H₂O₂.", "A metal starts with at most four neighbours here, fewer than it has in many solids, and so may react far more easily than its film. Its levels include its uptake of water, which is taken to be fast, so they aren't like for like with a nonmetal's. It can take up only the case's own few waters, which it shares with any second metal, so it may still have too few.", "In our oxidations by peroxides, ωB97M-V is on average 14 kJ/mol (about 12% of the barrier) above CCSD(T) at 100 highest saddles whose O–O is over 1.7 Å, by up to 49, but on average level with it at 292 shorter ones. So a barrier with a long O–O is probably too high, and its choice between two mechanisms with unlike O–O lengths is unreliable.", "The products' complex is the lowest oxidised form that was found, which may lie further steps beyond the last saddle."], "members": [{"member": "Ga(OH)₂(H₂O)–PH₂", "ωB97M-V": 98.8, "PBE0-D3(BJ)": 77.7, "r²SCAN-D4": 47.9, "LC-ωPBE-D3(BJ)": 116.4, "ωB97M-V in C-PCM": 83.7}, {"member": "In(OH)₂(H₂O)–PH₂", "ωB97M-V": 119.5, "PBE0-D3(BJ)": 94.9, "r²SCAN-D4": 54.5, "LC-ωPBE-D3(BJ)": 139.2, "ωB97M-V in C-PCM": 110.3}], "agreement": {"margin": 4.0, "all methods": {"on_each_member's_sign": {"agree": 2, "disagree": 0}, "on_each_pair's_order": {"agree": 1, "disagree": 0}}, "PBE0-D3(BJ) against ωB97M-V": {"on_each_member's_sign": {"agree": 2, "disagree": 0}, "on_each_pair's_order": {"agree": 1, "disagree": 0}, "mean_difference": -22.8, "mean_absolute_difference_as_percent_of_the_mean_size": 20.9, "mean_absolute_difference_in_changes_between_members_as_percent_of_their_mean_size": 16.9}, "r²SCAN-D4 against ωB97M-V": {"on_each_member's_sign": {"agree": 2, "disagree": 0}, "on_each_pair's_order": {"agree": 1, "disagree": 0}, "mean_difference": -58.0, "mean_absolute_difference_as_percent_of_the_mean_size": 53.1, "mean_absolute_difference_in_changes_between_members_as_percent_of_their_mean_size": 68.1}, "LC-ωPBE-D3(BJ) against ωB97M-V": {"on_each_member's_sign": {"agree": 2, "disagree": 0}, "on_each_pair's_order": {"agree": 1, "disagree": 0}, "mean_difference": 18.6, "mean_absolute_difference_as_percent_of_the_mean_size": 17.1, "mean_absolute_difference_in_changes_between_members_as_percent_of_their_mean_size": 10.1}, "ωB97M-V in C-PCM against ωB97M-V": {"on_each_member's_sign": {"agree": 2, "disagree": 0}, "on_each_pair's_order": {"agree": 1, "disagree": 0}, "mean_difference": -12.1, "mean_absolute_difference_as_percent_of_the_mean_size": 11.1, "mean_absolute_difference_in_changes_between_members_as_percent_of_their_mean_size": 28.5}}}, {"quantity": "the free energy of the whole reaction with the neutral reagent, between separate molecules with no explicit water at 25 °C, in kJ/mol", "methods_and_checks": ["Each cluster is a free molecule, whose name gives the bond that breaks after a dash, or as atoms 1 and 2 of its SMILES, and one step's rate isn't a film's etch rate. The functionals' values are def2-TZVPD single points by PySCF 2.15.1, in SMD water unless another continuum is named, on B3LYP-D4's structures, which a learned potential proposed, and with B3LYP-D4's vibrations. Any CCSD(T) is Psi4 1.11's DLPNO, with MP2's correction to the basis limit and ωB97M-V's solvation. The separate reactants are the cluster alone, and the etchant with its waters, each at 1 mol/L but for water, which is pure.", "Against eight measured equilibria, ωB97M-V's net reactions are 28 kJ/mol (109%) too favourable for the four in which HF replaces a borate's OH, and 6 (47%) off on average for the rest."], "members": [{"member": "Ga(OH)₂(H₂O)–PH₂", "ωB97M-V": -337.3, "PBE0-D3(BJ)": -322.6, "r²SCAN-D4": -328.5, "LC-ωPBE-D3(BJ)": -336.5, "CCSD(T)": -344.1, "ωB97M-V in C-PCM": -336.1}, {"member": "In(OH)₂(H₂O)–PH₂", "ωB97M-V": -296.6, "PBE0-D3(BJ)": -282.3, "r²SCAN-D4": -287.9, "LC-ωPBE-D3(BJ)": -300.1, "CCSD(T)": -305.8, "ωB97M-V in C-PCM": -290.0}], "agreement": {"margin": 4.0, "all methods": {"on_each_member's_sign": {"agree": 2, "disagree": 0}, "on_each_pair's_order": {"agree": 1, "disagree": 0}}, "PBE0-D3(BJ) against ωB97M-V": {"on_each_member's_sign": {"agree": 2, "disagree": 0}, "on_each_pair's_order": {"agree": 1, "disagree": 0}, "mean_difference": 14.5, "mean_absolute_difference_as_percent_of_the_mean_size": 4.6, "mean_absolute_difference_in_changes_between_members_as_percent_of_their_mean_size": 1.0}, "r²SCAN-D4 against ωB97M-V": {"on_each_member's_sign": {"agree": 2, "disagree": 0}, "on_each_pair's_order": {"agree": 1, "disagree": 0}, "mean_difference": 8.75, "mean_absolute_difference_as_percent_of_the_mean_size": 2.8, "mean_absolute_difference_in_changes_between_members_as_percent_of_their_mean_size": 0.2}, "LC-ωPBE-D3(BJ) against ωB97M-V": {"on_each_member's_sign": {"agree": 2, "disagree": 0}, "on_each_pair's_order": {"agree": 1, "disagree": 0}, "mean_difference": -1.35, "mean_absolute_difference_as_percent_of_the_mean_size": 0.7, "mean_absolute_difference_in_changes_between_members_as_percent_of_their_mean_size": 10.6}, "CCSD(T) against ωB97M-V": {"on_each_member's_sign": {"agree": 2, "disagree": 0}, "on_each_pair's_order": {"agree": 1, "disagree": 0}, "mean_difference": -8.0, "mean_absolute_difference_as_percent_of_the_mean_size": 2.5, "mean_absolute_difference_in_changes_between_members_as_percent_of_their_mean_size": 5.9}, "ωB97M-V in C-PCM against ωB97M-V": {"on_each_member's_sign": {"agree": 2, "disagree": 0}, "on_each_pair's_order": {"agree": 1, "disagree": 0}, "mean_difference": 3.9, "mean_absolute_difference_as_percent_of_the_mean_size": 1.2, "mean_absolute_difference_in_changes_between_members_as_percent_of_their_mean_size": 13.3}}}]}